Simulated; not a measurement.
{"formula": "SrLaPt", "space_group": "Pmmn", "property": "electric field gradients and quadrupole couplings", "method": {"name": "r²SCAN+rVV10", "program": "dft", "known_error": "These runs use's own PAW data, which differ from the ground state's."}, "notes": ["The gradients are for atoms at rest. Vzz is the tensor's principal value of largest size. A coupling is the size of eQVzz/h, for the isotope's tabulated quadrupole moment Q (Stone, IAEA, INDC(NDS)-0833, 2021).", "Spin–orbit coupling is left out, which can move the gradients at and beside Pt. In our tests it moved some heavy elements' by next to nothing, and Bi's in Bi₂Se₃ by over half.", "We haven't compared a gradient at Pt with measurement, so the known error doesn't cover it."], "caution": "Some of these results are doubtful; see the notes after them.", "structure": {"origin_choice": 2, "cell": {"a": 4.409, "b": 5.789, "c": 8.595}, "sites": [["Sr", "2a", 0.25, 0.25, 0.1272], ["La", "2a", 0.25, 0.25, 0.5957], ["Pt", "2b", 0.25, 0.75, 0.6319]], "relaxed_in": "r²SCAN+rVV10", "starting_structure": "a calculated one from the Open Quantum Materials Database"}, "values": {"sites": {"Sr": {"Vzz_1e21_V_per_m2": 3.66, "asymmetry": 0.39, "isotope": "87Sr", "quadrupole_coupling_size_MHz": 27.0, "highest_NQR_line_MHz": 4.44}, "La": {"Vzz_1e21_V_per_m2": -3.53, "asymmetry": 0.68, "isotope": "139La", "quadrupole_coupling_size_MHz": 17.6, "highest_NQR_line_MHz": 3.59}, "Pt": {"Vzz_1e21_V_per_m2": 11.2, "asymmetry": 0.69, "Vzz_axis": "along b (towards a neighbouring La)"}}}, "ground_state": {"method": "r²SCAN+rVV10", "program": "dft", "energy_above_hull_meV_per_atom": 36, "magnetic_order": "none"}, "notes_on_the_results": {"notes": ["By Löwdin's projections in the DFT code, Pt's d orbitals hold 9.03 electrons, and dxy + dx²−y² − (dxz + dyz)/2 − dz² is +0.05, with z along the axis of Vzz. These counts move charge from anions to cations, so they compare only between sites with like neighbours, and to about 0.03 electron. A positive imbalance makes Vzz more positive, but uneven p orbitals, which aren't counted, often outweigh it.", "The gradient at Pt is what is left of large parts that cancel.", "At Sr and La, a coarser mesh of k-points may change the gradient by up to a quarter, or by 0.04 × 10²¹ V/m² where it is small."]}, "run_times": {"this_property": ["r²SCAN+rVV10 single point with electric field gradients (6 atoms, 1,820 k-points): 83 s on 4 vCPUs (Intel Xeon).", "r²SCAN+rVV10 single point with electric field gradients on a coarser k-mesh as a check (6 atoms, 864 k-points): 86 s on 4 vCPUs (Intel Xeon).", "r²SCAN+rVV10 single point (6 atoms, 384 k-points): 30 s on 4 vCPUs (AMD EPYC).", "Together these used 13 vCPU-minutes."]}}